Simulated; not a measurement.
{"formula": "Ba3Sn2P4", "space_group": "P2_1/c", "property": "band gap under pressure", "method": {"name": "r²SCAN+rVV10, from cells of slightly less and more volume with the shape and atoms relaxed, at 0 K", "program": "dft", "known_error": "In our tests of r²SCAN on nine mostly stiff crystals without moments, the gap's dE/d ln V was on average 1.0 eV from the measured one and its dE/dP 7 meV per GPa, though a soft crystal's error per GPa can be many times that."}, "notes": ["The slopes leave out spin–orbit coupling, which can change them."], "caution": "The crystal's structure or ground state is in some doubt; see the notes after the results.", "values": {"gap_slope_with_pressure_meV_per_GPa": -24.8, "gap_slope_with_log_volume_eV": 1.06, "least_direct_gap_slope_with_log_volume_eV": 1.68, "hydrostatic_bulk_modulus_GPa": 42.8}, "structure": {"cell": {"a": 7.906, "b": 19.331, "c": 7.878, "beta": 112.82}, "sites": [["Ba", "4e", 0.1813, 0.1955, 0.0515], ["Ba", "4e", 0.233, 0.0614, 0.5481], ["Ba", "4e", 0.2968, 0.688, 0.9302], ["Sn", "4e", 0.2276, 0.5055, 0.5542], ["Sn", "4e", 0.3542, 0.6203, 0.413], ["P", "4e", 0.0268, 0.5571, 0.7099], ["P", "4e", 0.0694, 0.6793, 0.1989], ["P", "4e", 0.4421, 0.1897, 0.8166], ["P", "4e", 0.4688, 0.072, 0.2811]], "relaxed_in": "r²SCAN+rVV10", "starting_structure": "a measured one from the Crystallography Open Database"}, "ground_state": {"method": "r²SCAN+rVV10", "program": "dft", "energy_above_hull_meV_per_atom": 0, "band_gap_eV": 0.97, "band_gap_with_spin_orbit_eV": 0.96, "magnetic_order": "none"}, "notes_on_the_results": {"notes": ["With 2% less and more volume (steps of 0.02 in ln V), and the shape and atoms relaxed, the pressure changes by +0.89 and −0.82 GPa, which is a bulk modulus of 42.8 GPa. Each 1% of volume changes a by 0.25%, b by 0.33% and c by 0.41%, and the angles too.", "The r²SCAN+rVV10 gap changes by −20 meV when squeezed and by +22 meV when stretched, so dE/d ln V is 1.06 eV and dE/dP is −24.8 meV per GPa.", "The least direct gap changes by −34 meV when squeezed and by +33 meV when stretched, so its dE/d ln V is 1.68 eV and its dE/dP is −39.2 meV per GPa.", "The remaining notes are on the crystal's structure and ground state.", "At its size, the gap in r²SCAN+rVV10 is typically 20 to 40% too narrow, by our tests, and can be under half the real one."]}, "run_times": {"this_property": ["r²SCAN+rVV10 relaxation in a fixed cell, 7 runs (36 atoms, 48 k-points): from 32 s (1 step) to 1.8 min (5 steps) on 16 vCPUs (AMD EPYC), summing to 9.4 min.", "r²SCAN+rVV10 single point with band energies, 3 runs (36 atoms, bands at 40 k-points): from 36 s to 41 s (both of those: 24 k-points) on 16 vCPUs (AMD EPYC), summing to 1.9 min.", "Together these used 3.0 vCPU-hours."]}}